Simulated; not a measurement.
{"material": "amorphous Ta₂O₅ on 3C-SiC", "family": "amorphous insulators on silicon, germanium and other cubic channels", "design": {"channel": "3C-SiC", "host": "Ta", "guest": null, "share": 0.4, "nitrogen": 0}, "what": "band alignment of amorphous Ta₂O₅ and 3C-SiC(001), as the mean of 10 stacks", "method": "A stack is periodic, with two abrupt interfaces on 3C-SiC(001), and has no native oxide, interlayer, hydrogen or fixed charge. Both of the channel's faces end in Si. The insulator has just enough extra anions to take the electrons of the faces' cut bonds. The insulator was melted and quenched between the faces by the learned potential PET-MAD, with every mass set to 25 u, under restraints that keep the channel whole, its back bonds free of anions, the anions apart and the film unpolarised. Then r²SCAN relaxed it for up to about eight steps at one k-point, with the channel's inner planes held, and lined up the two sides by the potentials at their atoms. The insulator's edges are medians over 6 cells of the glass alone, which PET-MAD quenched and r²SCAN relaxed. They are from PBE0 with 1/ε∞ of exact exchange, in one snapshot of PET-MAD's zero-point and 300 K vibrations. The channel's edges are HSE06's at r²SCAN's lattice, with the valence edge raised as spin–orbit coupling raises r²SCAN's. The code is our DFT code, but for the channel's lattice and spin–orbit shift and the glass's ε∞, which are VASP's. The optical permittivity is from r²SCAN in VASP.", "check_against_measurements": {"summary": "This method failed its check, against internal photoemission from one group on 12 channels and photoemission from seven groups on silicon. Between channels, a change in the insulator's conduction edge over the channel's valence edge was 0.68 eV off (root mean square), where 0.5 was allowed and predicting no change gives 0.70. A change of insulator was 0.69 eV off for electrons, against 0.64, and 0.87 for holes, against 0.92. Without silica, both were about twice as far off as predicting no change. Against internal photoemission, the conduction edges of insulators other than silica lay 0.5 eV too low on silicon, on average, and 0.5 eV too high on germanium. Barriers for holes were 0.7 eV too high on average, and Al₂O₃'s and HfO₂'s on silicon 0.9 to 2.3 eV too high. Nine of the alloy channels weren't compared, SiGe among them. The channel's gap, which the barrier for electrons subtracts, is unchecked, as are the density, the permittivity and the bonds.", "properties": {}}, "caveats": ["The potential feels no long-range field, and it sets where the ions near the interface end up, and so the interface's dipole. Melting eight pairs again in r²SCAN moved their mean barriers by up to 0.7 eV, and the standard errors leave that out.", "A stack has a gap if r²SCAN gives it over 0.3 eV at its one k-point. The others are averaged in, and the mean is unsound if they are the majority.", "By our own rule, a cell is partly crystallised if its cations' strongest Bragg peak is over half a perfect crystal's. Glassy ones have 0.15 to 0.4 of it, and some lie between.", "The hybrid's gaps of these glasses can miss those of real films by about 2 eV either way. Silica's is 9.9 eV against a measured 8.9 (Afanas'ev and Stesmans, 2000)."], "percent_of_stacks_with_a_gap": 100.0, "channel_gap_ev": 2.221, "values": {"electron_barrier_ev": 1.154, "hole_barrier_ev": 2.304, "insulator_gap_ev": 5.679, "density_g_cm3": 6.855, "optical_permittivity": 3.909}, "standard_errors_of_sampling": {"electron_barrier_ev": 0.087, "hole_barrier_ev": 0.095, "insulator_gap_ev": 0.109, "density_g_cm3": 0.17, "optical_permittivity": 0.118}, "standard_deviation_between_stacks_ev": 0.222, "with_the_glass_edges_from": {"r2scan": {"electron_barrier_ev": 0.432, "hole_barrier_ev": 1.36}, "hse06": {"electron_barrier_ev": 0.811, "hole_barrier_ev": 2.036}, "dielectric_dependent_pbe0_at_rest": {"electron_barrier_ev": 1.196, "hole_barrier_ev": 2.463}}, "partly_crystallised_but_counted_with_the_rest": {"stacks": "1 of 10", "cells_of_the_glass": "0 of 6"}, "definitions": "The barrier for holes is the channel's valence edge less the insulator's, and that for electrons is the insulator's conduction edge less the channel's. By our own rule, the glass's valence edge passes over one filled level for every 20 anions, which in oxides usually puts it 0.2 to 0.7 eV under the highest, and with nitrogen can put it further. Its conduction edge passes over up to as many empty levels that are spread over fewer than ten atoms.", "run_times": ["r²SCAN and HSE06 on the channel's crystal in our DFT code (8 atoms): 9 s on 16 vCPUs (AMD EPYC).", "melt, quench and vibrations of the glass with PET-MAD, 6 runs (98 atoms): 900 to 1,981 s each on 4 vCPUs (AMD EPYC, Intel Xeon).", "r²SCAN relaxation of the glass in our DFT code, 6 runs (98 atoms): 135 to 507 s each on 16 vCPUs (AMD EPYC, Intel Xeon).", "levels of the glass in our DFT code, once with HSE06 and twice with dielectric-dependent PBE0, 6 runs (98 atoms): 205 to 414 s each on 16 vCPUs (AMD EPYC).", "melt and quench of the insulator on the channel with PET-MAD, 10 runs (227 atoms): 835 to 3,066 s each on 16 vCPUs (AMD EPYC, Intel Xeon).", "r²SCAN relaxation of the stack in our DFT code, 10 runs (227 atoms): 102 to 287 s each on 16 vCPUs (Intel Xeon)."]}